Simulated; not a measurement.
{"material": "RuAl(110) on MoSi₂(001) (molybdenum disilicide structure)", "family": "metal films on ceramics with which they would react", "design": {"metal": "RuAl(110)", "substrate": "MoSi2(001)"}, "interface": "RuAl(110) on MoSi₂(001) (molybdenum disilicide structure)", "metal_structure": "caesium chloride", "model": "A clean film on a clean face, at 0 K. It is strained to a common cell with at least six of its atoms to a layer, and never to a smaller one or a multiple of that, even where the two lattices match, so it usually meets the face at many different sites. The work of adhesion is the work to part them, or twice the metal's surface energy if that is less. The contact angle follows from it by the Young–Dupré equation.", "method": "r²SCAN+rVV10 with PAW at 450 eV, in the DFT code. The learned potential PET-MAD searched for the face's reconstruction and the film's placing, and DFT relaxed the lowest that it found, with the ceramic's lower half held and the film's outer layers rigid. There is no dipole correction. Each material's crystal and surface energy, and an insulator's band edges, were calculated once beforehand, and aren't among this design's timed runs.", "check_against_measurements": {"summary": "This method failed its check. On 45 pairs that would react, changes in the work of adhesion were 1.3 J/m² from those of liquid drops, mostly read at second hand, where 0.45 was allowed and predicting none gives 0.94. Under half of the large changes had the right sign. The drops' works were divided by 0.78, for temperature. A real drop lies on the products of its reaction, while this film lies on the unreacted crystal. The angle was not scored, and the height and any barrier are unchecked.", "properties": {}}, "warnings": ["The film is perfectly ordered, and none of its elements is let gather at a face. Its contact angle is only formal."], "work_of_adhesion_J_per_m2": 4.14, "work_to_part_J_per_m2": 4.14, "work_to_part_before_sides_relax_J_per_m2": 4.96, "work_to_part_by_PET_MAD_J_per_m2": 3.44, "given_back_as_sides_relax_J_per_m2": {"film": 0.63, "ceramic": 0.19}, "contact_angle_degrees": 58, "metal_surface_energy_J_per_m2": 2.7, "ceramic_surface_energy_mean_of_both_faces_J_per_m2": 2.74, "first_layer_above_highest_ceramic_atom_angstrom": 1.91, "first_layer_to_nearest_ceramic_atom": {"Al–Si": {"least_angstrom": 2.41, "mean_angstrom": 2.53, "film_atoms": 5, "film_atoms_near_the_least": 5, "near_means_within_angstrom": 0.35}, "Al–Mo": {"least_angstrom": 3.37, "mean_angstrom": 3.6, "film_atoms": 5, "film_atoms_near_the_least": 3, "near_means_within_angstrom": 0.35}, "Ru–Si": {"least_angstrom": 2.24, "mean_angstrom": 2.32, "film_atoms": 5, "film_atoms_near_the_least": 5, "near_means_within_angstrom": 0.35}, "Ru–Mo": {"least_angstrom": 3.02, "mean_angstrom": 3.21, "film_atoms": 5, "film_atoms_near_the_least": 4, "near_means_within_angstrom": 0.35}}, "in_the_top_angstrom_of_a_cell_of_the_bare_face": "1 Si", "area_angstrom2": 61.3, "film_principal_strains": [0.0187, -0.0396], "angle_as_laid_between_film_shortest_in_plane_bond_and_face_shortest_repeat_degrees": 7.1, "k_mesh": [4, 3, 1], "crystals": ["MoSi₂ is indexed in I4/mmm, with a = 3.197 Å, c = 7.811 Å, as DFT relaxed it. It started from the Crystallography Open Database's entry 1010282, which PET-MAD relaxed first.", "RuAl is indexed in Pm-3m, with a = 2.977 Å, as DFT relaxed it. It started from the Crystallography Open Database's entry 1527371, which PET-MAD relaxed first."], "structure_relaxed_by_PET_MAD": {"cell_angstrom": [[3.197, 6.393, 0.0], [-6.393, 6.393, 0.0], [0.0, 0.0, 29.61]], "elements": ["Si", "Si", "Si", "Si", "Si", "Si", "Mo", "Mo", "Mo", "Mo", "Mo", "Mo", "Si", "Si", "Si", "Si", "Si", "Si", "Si", "Si", "Si", "Si", "Si", "Si", "Mo", "Mo", "Mo", "Mo", "Mo", "Mo", "Si", "Si", "Si", "Si", "Si", "Si", "Si", "Si", "Si", "Si", "Si", "Si", "Mo", "Mo", "Mo", "Mo", "Mo", "Mo", "Si", "Si", "Si", "Si", "Si", "Si", "Al", "Al", "Al", "Al", "Al", "Ru", "Ru", "Ru", "Ru", "Ru", "Al", "Al", "Al", "Al", "Al", "Ru", "Ru", "Ru", "Ru", "Ru", "Al", "Al", "Al", "Al", "Al", "Ru", "Ru", "Ru", "Ru", "Ru", "Al", "Al", "Al", "Al", "Al", "Ru", "Ru", "Ru", "Ru", "Ru"], "positions_angstrom": [[-1.598, 4.795, 5.5], [-1.598, 7.992, 5.5], [-4.795, 4.795, 5.5], [-4.795, 7.992, 5.5], [1.598, 4.795, 5.5], [-1.598, 1.599, 5.5], [-3.197, 3.197, 6.724], [-3.197, 6.394, 6.724], [-3.197, 9.59, 6.724], [0.0, 0.0, 6.724], [0.0, 3.197, 6.724], [0.0, 6.394, 6.724], [-1.598, 4.795, 8.0], [-1.598, 7.992, 8.0], [-4.795, 4.795, 8.0], [-4.795, 7.992, 8.0], [1.599, 4.795, 8.0], [-1.598, 1.599, 8.0], [-3.196, 3.197, 9.302], [-3.196, 6.394, 9.302], [-3.196, 9.59, 9.302], [-6.393, 6.394, 9.302], [0.0, 3.197, 9.302], [0.0, 6.394, 9.302], [-1.598, 4.795, 10.603], [-1.598, 7.992, 10.603], [-4.795, 4.795, 10.603], [-4.795, 7.992, 10.603], [1.598, 4.795, 10.603], [-1.598, 1.598, 10.603], [-3.196, 3.208, 11.903], [-3.192, 6.397, 11.902], [-3.205, 9.591, 11.911], [-6.393, 6.394, 11.892], [0.004, 3.19, 11.893], [-0.002, 6.395, 11.853], [-1.596, 4.775, 13.196], [-1.608, 8.046, 13.208], [-4.816, 4.794, 13.229], [-4.76, 7.978, 13.236], [1.601, 4.758, 13.196], [-1.609, 1.619, 13.177], [-3.18, 3.256, 14.554], [-3.139, 6.4, 14.48], [-3.23, 9.601, 14.583], [-6.418, 6.381, 14.447], [-0.019, 3.133, 14.472], [-0.007, 6.414, 14.331], [-1.292, 4.931, 15.725], [-1.466, 7.986, 15.72], [-4.75, 4.96, 15.742], [-4.852, 7.852, 15.783], [1.406, 4.848, 15.705], [-1.779, 1.415, 15.694], [-0.163, 3.688, 17.796], [-2.124, 7.382, 17.971], [-3.868, 11.417, 17.89], [0.505, 8.803, 17.844], [-4.626, 6.328, 17.944], [-0.367, 1.177, 17.458], [-2.587, 4.968, 17.546], [-4.268, 8.938, 17.721], [0.192, 6.192, 17.406], [-1.732, 9.794, 17.393], [-5.583, 8.198, 19.858], [-1.109, 5.583, 19.805], [-2.993, 9.436, 19.887], [1.461, 6.886, 19.798], [-3.674, 4.288, 19.858], [-1.424, 3.05, 19.851], [-3.358, 6.872, 19.948], [1.126, 4.354, 19.869], [-0.763, 8.125, 19.878], [-2.697, 12.006, 19.907], [-0.142, 3.682, 22.005], [-2.06, 7.518, 22.005], [-3.978, 11.354, 22.005], [0.497, 8.797, 22.005], [-4.618, 6.239, 22.005], [-0.462, 1.124, 22.005], [-2.38, 4.96, 22.005], [-4.298, 8.797, 22.005], [0.177, 6.239, 22.005], [-1.741, 10.075, 22.005], [-5.577, 8.157, 24.11], [-1.102, 5.6, 24.11], [-3.02, 9.436, 24.11], [1.456, 6.879, 24.11], [-3.659, 4.321, 24.11], [-1.421, 3.042, 24.11], [-3.339, 6.879, 24.11], [1.136, 4.321, 24.11], [-0.782, 8.157, 24.11], [-2.7, 11.993, 24.11]]}, "structure_relaxed_by_DFT": {"cell_angstrom": [[3.197, 6.393, 0.0], [-6.393, 6.393, 0.0], [0.0, 0.0, 29.61]], "elements": ["Si", "Si", "Si", "Si", "Si", "Si", "Mo", "Mo", "Mo", "Mo", "Mo", "Mo", "Si", "Si", "Si", "Si", "Si", "Si", "Si", "Si", "Si", "Si", "Si", "Si", "Mo", "Mo", "Mo", "Mo", "Mo", "Mo", "Si", "Si", "Si", "Si", "Si", "Si", "Si", "Si", "Si", "Si", "Si", "Si", "Mo", "Mo", "Mo", "Mo", "Mo", "Mo", "Si", "Si", "Si", "Si", "Si", "Si", "Al", "Al", "Al", "Al", "Al", "Ru", "Ru", "Ru", "Ru", "Ru", "Al", "Al", "Al", "Al", "Al", "Ru", "Ru", "Ru", "Ru", "Ru", "Al", "Al", "Al", "Al", "Al", "Ru", "Ru", "Ru", "Ru", "Ru", "Al", "Al", "Al", "Al", "Al", "Ru", "Ru", "Ru", "Ru", "Ru"], "positions_angstrom": [[-1.598, 4.795, 5.5], [-1.598, 7.992, 5.5], [-4.795, 4.795, 5.5], [-4.795, 7.992, 5.5], [1.598, 4.795, 5.5], [-1.598, 1.599, 5.5], [-3.197, 3.197, 6.724], [-3.197, 6.394, 6.724], [-3.197, 9.59, 6.724], [0.0, 0.0, 6.724], [0.0, 3.197, 6.724], [0.0, 6.394, 6.724], [-1.598, 4.795, 8.0], [-1.598, 7.992, 8.0], [-4.795, 4.795, 8.0], [-4.795, 7.992, 8.0], [1.599, 4.795, 8.0], [-1.598, 1.599, 8.0], [-3.196, 3.197, 9.302], [-3.196, 6.394, 9.302], [-3.196, 9.59, 9.302], [-6.393, 6.394, 9.302], [0.0, 3.197, 9.302], [0.0, 6.394, 9.302], [-1.598, 4.795, 10.603], [-1.598, 7.992, 10.603], [-4.795, 4.795, 10.603], [-4.795, 7.992, 10.603], [1.598, 4.795, 10.603], [-1.598, 1.598, 10.603], [-3.204, 3.2, 11.9], [-3.189, 6.389, 11.908], [-3.2, 9.587, 11.912], [-6.394, 6.398, 11.9], [0.01, 3.194, 11.893], [0.001, 6.387, 11.855], [-1.606, 4.766, 13.198], [-1.611, 8.027, 13.231], [-4.831, 4.796, 13.246], [-4.746, 7.969, 13.245], [1.62, 4.746, 13.213], [-1.604, 1.624, 13.184], [-3.179, 3.247, 14.569], [-3.139, 6.387, 14.511], [-3.222, 9.589, 14.633], [-6.411, 6.391, 14.482], [-0.021, 3.128, 14.488], [0.01, 6.391, 14.364], [-1.322, 4.884, 15.713], [-1.416, 7.951, 15.747], [-4.731, 4.945, 15.748], [-4.872, 7.88, 15.778], [1.425, 4.792, 15.728], [-1.769, 1.465, 15.676], [-0.174, 3.713, 17.807], [-2.138, 7.382, 17.978], [-3.872, 11.474, 17.885], [0.495, 8.806, 17.856], [-4.641, 6.371, 17.928], [-0.384, 1.213, 17.45], [-2.619, 4.963, 17.534], [-4.253, 8.981, 17.689], [0.157, 6.232, 17.375], [-1.74, 9.795, 17.396], [-5.588, 8.215, 19.838], [-1.122, 5.59, 19.799], [-2.996, 9.443, 19.87], [1.464, 6.901, 19.791], [-3.679, 4.287, 19.85], [-1.429, 3.063, 19.836], [-3.368, 6.88, 19.935], [1.124, 4.37, 19.837], [-0.77, 8.125, 19.866], [-2.696, 12.014, 19.898], [-0.146, 3.692, 21.973], [-2.064, 7.528, 21.973], [-3.982, 11.364, 21.973], [0.493, 8.807, 21.973], [-4.622, 6.25, 21.973], [-0.466, 1.135, 21.973], [-2.384, 4.971, 21.973], [-4.302, 8.807, 21.973], [0.173, 6.25, 21.973], [-1.745, 10.086, 21.973], [-5.581, 8.168, 24.078], [-1.105, 5.61, 24.078], [-3.023, 9.446, 24.078], [1.452, 6.889, 24.078], [-3.663, 4.332, 24.078], [-1.425, 3.053, 24.078], [-3.343, 6.889, 24.078], [1.132, 4.332, 24.078], [-0.786, 8.168, 24.078], [-2.704, 12.004, 24.078]]}, "notes_on_the_results": {"warnings": ["By PET-MAD's energies of known phases, these two would react, by 0.07 eV an atom. This is their contact before any new phase has grown."]}, "run_times": ["search of a film's placings with PET-MAD (94 atoms): 72 s on 16 vCPUs (Intel Xeon).", "r²SCAN+rVV10 relaxation of a slab, 5 runs (40 to 94 atoms): 38 to 468 s each on 16 vCPUs (AMD EPYC, Intel Xeon)."]}